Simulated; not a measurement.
{"formula": "Ba5Ag2F12", "space_group": "C2/m", "property": "Bader charges", "method": {"name": "r²SCAN, with Bader's analysis of the density", "program": "our DFT code", "known_error": "In our tests on over 100 crystals, our DFT code's and VASP's mean charges of an element differed by 0.01 e in the median, and by about 0.3 e at most, in perchlorates, where our DFT code's match a calculation with all the electrons."}, "notes": ["A Bader charge is not an oxidation state: in a salt it's usually smaller, and in an alloy it also counts how the atoms share the space.", "Our own script averages the atoms' charges, and gives any maximum of the density on a bond between two like atoms of a non-metal or metalloid to those atoms.", "The remaining notes are on the crystal's structure and ground state.", "r²SCAN puts Cu's and Ag's filled d levels too high, so such a compound's gap is typically 1 to 2 eV too narrow, and can close."], "structure": {"cell": {"a": 13.906, "b": 6.626, "c": 8.566, "beta": 106.61}, "sites": [["Ag", "4g", 0, 0.2127, 0], ["Ba", "2c", 0, 0, 0.5], ["Ba", "4i", 0.3029, 0, 0.1599], ["Ba", "4i", 0.3223, 0, 0.6556], ["F", "4i", 0.06, 0, 0.2462], ["F", "4i", 0.492, 0, 0.2121], ["F", "8j", 0.1598, 0.2469, 0.5835], ["F", "8j", 0.1735, 0.2858, 0.0849]], "relaxed_in": "r²SCAN", "starting_structure": "a calculated one from the Alexandria database"}, "values": {"mean_charges_e": {"Ag": 0.74, "Ba": 1.71, "F": -0.84}, "mean_basin_volumes_Å3": {"Ag": 20.1, "Ba": 25.4, "F": 16.8}}, "ground_state": {"method": "r²SCAN", "program": "our DFT code", "energy_above_hull_meV_per_atom": 97, "magnetic_order": "none"}, "notes_on_the_results": {"notes": ["The basins leave out 3% of the cell, where the density is under 0.001 electrons per bohr³."]}, "run_times": {"this_property": ["Our DFT code, r²SCAN single point with Bader charges (19 atoms, 120 k-points): 13 s on 16 vCPUs (AMD EPYC)."]}}